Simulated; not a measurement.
{"formula": "CdGeN2", "space_group": "Pna2_1", "property": "surface energy and band edges", "of": {"face": "(1 1 0)", "termination": "CdN, with Cd at 0.69 Å beneath it as cut"}, "method": {"name": "r²SCAN on a slab, with HSE06 for the band edges that are marked so", "program": "dft", "known_error": "In our tests on ten faces, ionisation energies were on average 0.4 eV off in HSE06 and 0.8 in r²SCAN, and up to 1.1 and 1.7 too low (MgO), and seven faces' affinities 0.3 and 0.4 eV off on average, and up to 0.9 and 1.2; the surface energy is untested."}, "notes": ["The band edges are the crystal's own, and leave out the face's states in the gap.", "The cut breaks 12.4 Cd–N (2.27 Å) and 4.1 Ge–N (1.87 Å) bonds per nm², for the two new faces together.", "The slab is bare and stoichiometric. A learned potential (PET-OMat) chose its cut and starting positions, from which r²SCAN relaxed it, with its middle held. A reconstruction may have been missed.", "The remaining notes are on the crystal's structure and ground state.", "The gap in r²SCAN is typically 20 to 30% too narrow, by our tests."], "caution": "Some of these results are doubtful; see the notes after them.", "values": {"surface_energy_J_per_m2": 1.88, "ionisation_energy_eV": 5.43, "electron_affinity_eV": 3.99, "ionisation_energy_hse06_eV": 5.83, "electron_affinity_hse06_eV": 3.57, "gap_at_face_eV": 0.76, "filled_surface_states_above_valence_top_eV": 0.69, "tensile_surface_stress_averaged_over_directions_N_per_m": 0.8, "outer_atoms_move_out_from_slab_middle_A": {"Cd": 0.13, "N": 0.14}}, "structure": {"cell": {"a": 5.613, "b": 6.891, "c": 5.425}, "sites": [["Cd", "4a", 0.0789, 0.1236, 0], ["Ge", "4a", 0.0662, 0.6254, 0.0033], ["N", "4a", 0.0475, 0.5928, 0.3435], ["N", "4a", 0.1143, 0.1576, 0.4151]], "relaxed_in": "r²SCAN", "starting_structure": "a calculated one from the Materials Project", "slab": {"atoms": 80, "thickness_A": 21.8, "surface_cell": {"a": 5.43, "b": 8.89, "gamma": 90.0}}}, "ground_state": {"method": "r²SCAN", "program": "dft", "energy_above_hull_meV_per_atom": 0, "magnetic_order": "none"}, "notes_on_the_results": {"notes": ["Relaxing moves Cd atoms by up to 1.2 Å, so the values are of a face that has rearranged, and may no longer end as it was cut.", "Another cut of this face, which the learned potential puts about as low or lower, wasn't calculated to the end or failed a check."]}, "run_times": {"this_property": ["The learned potential PET-OMat, first guess at the structure, which DFT may not use (16 atoms): 8 s on 4 vCPUs (Intel Xeon).", "The learned potential PET-OMat, screening and relaxations of candidate slabs, 3 runs (at most 128 atoms): from 68 s (1 face) to 8.3 min (14 faces) on 16 vCPUs, summing to 12 min.", "r²SCAN relaxation in a fixed cell (32 atoms, 9 k-points, cell with vacuum, 6 steps): 45 s on 4 vCPUs (AMD EPYC 9R45).", "r²SCAN relaxation in a fixed cell, 7 runs (cell with vacuum): from 18 s (32 atoms, 9 k-points, 5 steps) to 1.9 min (80 atoms, 15 k-points, 5 steps) on 16 vCPUs (AMD EPYC), summing to 5.0 min.", "r²SCAN single point, 12 runs: from 22 s (32 atoms, 30 k-points, cell with vacuum) to 20 min (160 atoms, 35 k-points, cell with vacuum) on 16 vCPUs, summing to 38 min.", "r²SCAN single point, 11 runs: from 12 s (16 atoms, 4×4×4 k-mesh) to 80 s (32 atoms, 16 k-points, cell with vacuum) on 4 vCPUs, summing to 9.0 min.", "r²SCAN single point with band energies, 4 runs (cell with vacuum): from 66 s (48 atoms, 16 k-points, bands at 28 k-points) to 4.3 min (80 atoms, 24 k-points, bands at 22 k-points) on 16 vCPUs (AMD EPYC), summing to 8.1 min.", "r²SCAN single point with band energies, 2 runs (16 atoms, bands at 1 k-point): 13 s (36 k-points) and 21 s (90 k-points) on 4 vCPUs (AMD EPYC).", "HSE06 single point with band energies (16 atoms, 90 k-points, bands at 1 k-point): 72 s on 16 vCPUs (AMD EPYC).", "HSE06 single point, 4 runs (cell with vacuum): from 5.0 min (32 atoms, 9 k-points) to 23 min (48 atoms, 6 k-points) on 16 vCPUs (AMD EPYC), summing to 40 min.", "Together these used 28 vCPU-hours.", "These runs were for 6 cuts of its faces together."]}}